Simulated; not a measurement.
{"formula": "TiFeRhAl", "space_group": "F-43m", "property": "relaxed structure and formation energy", "method": {"name": "r²SCAN", "program": "dft", "known_error": "On alloys and other crystals with few anions or none in our tests, it missed measured formation enthalpies by 0.05 eV per atom and volumes by 1.5% on average. Its competing phases and elements may have used one too. Put on one zero, their energies agreed within 0.13 meV per atom in nine of ten, but about one magnetic run in fifty ended in another state."}, "notes": ["A learned potential took the relaxation's first steps, and DFT finished it. No distortion of lower symmetry was looked for, except any that an order of spins or orbitals brings, so the crystal may be unstable against one.", "The hull is built from a list of measured and predicted phases of these elements, in the same method. Most of those were relaxed by a learned potential and then loosely by DFT, which in a few left the potential's cell as it was.", "In our tests the cohesive energies of 22 transition metals missed by 0.4 eV per atom on average, and a compound carries its elements' errors in proportion.", "Our list of phases has no other structure of this formula, so none was compared.", "r²SCAN puts the magnetic metals Cr, Fe and Co too low in energy beside many of their compounds, so one that has been made can seem unstable, most of all where that element is among its competing phases. In our tests, the formation energies of CoSb, Co₂P, Zr₂Co, HfCo₂, FeGe, FeSi and Cr₃Si lay about 0.1 to 0.2 eV per atom above measured ones, but those of Pt's alloys with Cr or Fe (CrPt₃, FePt, FePt₃ and Fe₃Pt) lay about as far below.", "In an intermetallic compound, boride, carbide or silicide of a transition metal, the gap in r²SCAN can be too wide as well as too narrow."], "caution": "Some of these results are doubtful; see the notes after them.", "values": {"formation_energy_eV_per_atom": -0.727, "energy_above_hull_meV_per_atom": 0, "cohesive_energy_eV_per_atom": 5.32, "band_gap_eV": 0.38, "gap_is_direct": false, "least_direct_gap_eV": 0.4, "density_g_per_cm3": 7.46, "volume_Å3_per_atom": 13.0, "magnetic_order": "none", "dimensions_of_bonding": 3, "is_polar": false, "nearest_neighbours_Å": {"Fe–Al": 2.57, "Ti–Fe": 2.57, "Ti–Rh": 2.57}, "neighbours": {"Ti": "4 Fe at 2.57 Å, 4 Rh at 2.57 Å and 6 Al at 2.96 Å", "Fe": "4 Ti at 2.57 Å, 4 Al at 2.57 Å and 6 Rh at 2.96 Å", "Rh": "4 Ti at 2.57 Å, 4 Al at 2.57 Å and 6 Fe at 2.96 Å", "Al": "4 Fe at 2.57 Å, 4 Rh at 2.57 Å and 6 Ti at 2.96 Å"}, "lowest_mixture_of_other_formulas": [{"formula": "TiFe2", "space_group": "Fd-3m", "share_of_atoms": 0.375, "formation_energy_eV_per_atom": -0.218, "structure_is_by_analogy": true}, {"formula": "RhAl", "space_group": "Pm-3m", "share_of_atoms": 0.321, "formation_energy_eV_per_atom": -1.167, "structure_is_from": "the Materials Project"}, {"formula": "Ti13Rh8Al9", "space_group": "R3m", "share_of_atoms": 0.268, "formation_energy_eV_per_atom": -0.801, "structure_is_by_analogy": true}, {"formula": "Rh2TiAl", "space_group": "I4/mmm", "share_of_atoms": 0.036, "formation_energy_eV_per_atom": -1.077, "structure_is_from": "OQMD"}], "energy_above_that_mixture_meV_per_atom": -17}, "structure": {"cell": {"a": 5.924}, "sites": [["Ti", "4a", 0, 0, 0], ["Fe", "4c", 0.25, 0.25, 0.25], ["Rh", "4d", 0.75, 0.75, 0.75], ["Al", "4b", 0.5, 0.5, 0.5]], "relaxed_in": "r²SCAN", "before_relaxation": {"source": "a calculated one from the Open Quantum Materials Database", "space_group": "F-43m", "cell": {"a": 5.953}, "sites": [["Ti", "4a", 0, 0, 0], ["Fe", "4c", 0.25, 0.25, 0.25], ["Rh", "4d", 0.75, 0.75, 0.75], ["Al", "4b", 0.5, 0.5, 0.5]]}}, "notes_on_the_results": {"notes": ["With a gap as narrow as this crystal's, r²SCAN can put the wrong valley lowest, as it does in Ge.", "The formation energy is relative to ω-Ti (lower in r²SCAN than its usual form), ferromagnetic bcc Fe, fcc Rh and fcc Al.", "The TiFe₂ in the mixture lies 7 meV per atom below a measured form, which is in space group P6_3/mmc (COD 1539904).", "The relaxed crystal is itself among the listed phases, one from Alexandria.", "No lower state came from starting with parallel or opposed spins.", "The band gap is indirect, from Γ to a point near k = (0.67, 0, 0). The least direct gap lies at Γ. Here k is in the reciprocal axes of the conventional cell."]}, "run_times": {"relaxation_and_ground_state": ["The learned potential PET-OMat, first guess at the structure, which DFT may not use (4 atoms): 8 s on 4 vCPUs (Intel Xeon).", "r²SCAN single point, 7 runs: from 4 s (4 atoms, 6×6×6 k-mesh, light settings) to 20 s (8 atoms, 392 k-points, spin-polarised) on 4 vCPUs (AMD EPYC), summing to 65 s.", "r²SCAN relaxation, 3 runs (4 atoms): from 7 s (7×7×7 k-mesh, 5 steps) to 18 s (9×9×9 k-mesh, spin-polarised, 6 steps) on 4 vCPUs (AMD EPYC), summing to 38 s.", "r²SCAN relaxation (8 atoms, 392 k-points, spin-polarised, 6 steps): 17 s on 16 vCPUs (AMD EPYC).", "r²SCAN single point, 2 runs (spin-polarised, light settings): 9 s (4 atoms, 8×8×8 k-mesh) and 25 s (8 atoms, 256 k-points) on 4 vCPUs (AMD EPYC).", "r²SCAN single point with band energies, 2 runs (4 atoms, 432 k-points): 4 s (bands at 8 k-points) and 6 s (bands at 97 k-points) on 4 vCPUs (AMD EPYC).", "Together these used 15 vCPU-minutes."]}}